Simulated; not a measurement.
{"formula": "TiCoGa", "space_group": "P-62m", "property": "plasma frequency and Fermi velocity", "method": {"name": "r²SCAN", "program": "The DFT code and BoltzTraP2 26.3.1", "known_error": "In our tests on 28 metals, its plasma frequencies missed the measured ones by 13% in the median and were mostly too high, most of all in the magnets Fe and FeSn, at 1.7 and 2.6 times the measured."}, "notes": ["BoltzTraP2 interpolated the bands from 544 irreducible k-points. The sums over the Fermi surface are at 300 K, without spin–orbit coupling. The plasma frequency is Drude's, unscreened. All electrons are taken to have one mean free path λ, which isn't calculated. Correlations that make electrons heavier are left out.", "These are the figures of the magnetic order that is given, and can change much with that order.", "The remaining notes are on the crystal's structure and ground state.", "r²SCAN puts the magnetic metals Cr, Fe and Co too low in energy beside many of their compounds, so one that has been made can seem unstable, most of all where that element is among its competing phases.", "r²SCAN can give a metal moments that are too large, or that the real one lacks, and can choose the wrong order."], "caution": "The crystal's structure or ground state is in some doubt; see the notes after the results.", "values": {"plasma_frequency_eV": 2.0, "rms_fermi_velocity_1e5_m_per_s": 2.04, "resistivity_times_mean_free_path_1e-16_ohm_m2": 27.0, "lowest_plasma_frequency_eV": 1.77, "highest_plasma_frequency_eV": 2.4, "resistivity_times_mean_free_path_along_best_axis_1e-16_ohm_m2": 19.6, "resistivity_times_mean_free_path_along_worst_axis_1e-16_ohm_m2": 33.3, "spin_polarisation_of_current_percent": 11}, "structure": {"cell": {"a": 6.871, "c": 2.958}, "sites": [["Ti", "3f", 0.3864, 0, 0], ["Co", "1a", 0, 0, 0], ["Co", "2d", "1/3", "2/3", 0.5], ["Ga", "3g", 0.7199, 0, 0.5]], "relaxed_in": "r²SCAN", "starting_structure": "a calculated one from the Alexandria database"}, "ground_state": {"method": "r²SCAN", "program": "dft", "energy_above_hull_meV_per_atom": 47, "magnetic_order": "ferrimagnetic", "kind_of_order_is_decided_in_this_method": false}, "notes_on_the_results": {"notes": ["The plasma frequency is 1.77 eV in the ab plane and 2.40 along c, with a root mean square of 2.00.", "The resistivity times λ is 33.3 × 10⁻¹⁶ Ω m² in the ab plane and 19.6 along c, with a harmonic mean of 27.0.", "The mean plasma frequency is 1.49 eV for the majority spin and 1.34 eV for the minority spin, which add in squares. In these sums the two spins have 0.29 and 0.21 states per eV and atom, with root-mean-square velocities of 1.98 and 2.11 × 10⁵ m/s. With one relaxation time, the current's spin polarisation is 11%, in favour of the majority spin.", "The remaining notes are on the crystal's structure and ground state.", "The magnetic order is undecided, since most of the net moment is that of Co spins, alone or in chains or layers, on which the other spins' couplings largely cancel, and no order was obtained that differs only in that these alternate."]}, "run_times": {"this_property": ["r²SCAN single point with band energies, 5 runs (9 atoms, 833 k-points, spin-polarised): from 22 s (bands at 81 k-points) to 47 s (bands at 544 k-points) on 16 vCPUs (AMD EPYC), summing to 3.0 min.", "BoltzTraP2, band interpolation and Boltzmann transport, 3 runs (9 atoms, 9 bands): from 4 s (216 irreducible k-points) to 6 s (544 irreducible k-points) on 4 vCPUs (AMD EPYC), summing to 15 s.", "Together these used 48 vCPU-minutes."]}}